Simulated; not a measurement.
{"formula": "NbRuRhGe", "space_group": "I-4m2", "property": "electric field gradients and quadrupole couplings", "method": {"name": "r²SCAN", "program": "dft", "known_error": "In our tests on 74 crystals, 83 quadrupole couplings of various elements lay typically 10% from the measured ones, and within 25% four times in five, though small ones can be far off."}, "notes": ["The gradients are for atoms at rest. Vzz is the tensor's principal value of largest size. A coupling is the size of eQVzz/h, for the isotope's tabulated quadrupole moment Q (Stone, IAEA, INDC(NDS)-0833, 2021)."], "caution": "Some of these results are doubtful; see the notes after them.", "values": {"sites": {"Nb": {"Vzz_1e21_V_per_m2": -4.15, "asymmetry": 0.0, "Vzz_axis": "along c", "isotope": "93Nb", "quadrupole_coupling_size_MHz": 32.1, "highest_NQR_line_MHz": 5.36}, "Ru": {"Vzz_1e21_V_per_m2": -1.01, "asymmetry": 0.0, "isotope": "101Ru", "quadrupole_coupling_size_MHz": 11.2, "highest_NQR_line_MHz": 3.36}, "Rh": {"Vzz_1e21_V_per_m2": -0.73, "asymmetry": 0.0}, "Ge": {"Vzz_1e21_V_per_m2": 3.98, "asymmetry": 0.0, "isotope": "73Ge", "quadrupole_coupling_size_MHz": 18.9, "highest_NQR_line_MHz": 3.14}}}, "structure": {"cell": {"a": 4.012, "c": 7.319}, "sites": [["Nb", "2a", 0, 0, 0], ["Ru", "2c", 0, 0.5, 0.25], ["Rh", "2d", 0, 0.5, 0.75], ["Ge", "2b", 0, 0, 0.5]], "relaxed_in": "r²SCAN", "starting_structure": "a calculated one from the Alexandria database"}, "ground_state": {"method": "r²SCAN", "program": "dft", "energy_above_hull_meV_per_atom": 53, "magnetic_order": "none"}, "notes_on_the_results": {"notes": ["By Löwdin's projections, Nb's d orbitals hold 4.14 electrons, and dxy + dx²−y² − (dxz + dyz)/2 − dz² is +0.03, with z along the axis of Vzz. These counts move charge from anions to cations, so they compare only between sites with like neighbours, and to about 0.03 electron. A positive imbalance makes Vzz more positive, but uneven p orbitals, which aren't counted, often outweigh it.", "At Ru, Rh and Ge, a coarser mesh of k-points may change the gradient by up to a quarter, or by 0.04 × 10²¹ V/m² where it is small."]}, "run_times": {"this_property": ["r²SCAN single point with electric field gradients (4 atoms, 18,000 k-points): 28 s on 16 vCPUs (AMD EPYC).", "r²SCAN single point with electric field gradients (4 atoms, 6,400 k-points): 39 s on 4 vCPUs (AMD EPYC).", "r²SCAN single point (4 atoms, 3,456 k-points): 31 s on 4 vCPUs (Intel Xeon).", "Together these used 12 vCPU-minutes."]}}